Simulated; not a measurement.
{"formula": "Ti3Ru4Al", "space_group": "Pmmm", "property": "relaxed structure and formation energy", "method": {"name": "r²SCAN", "program": "dft", "known_error": "On alloys and other crystals with few anions or none in our tests, it missed measured formation enthalpies by 0.05 eV per atom and volumes by 1.5% on average. Its competing phases and elements may have used any of our builds. Put on one zero, their energies agreed within 0.13 meV per atom in nine of ten, but about one magnetic run in fifty ended in another state."}, "notes": ["A learned potential took the relaxation's first steps, and DFT finished it. No distortion of lower symmetry was looked for, except any that an order of spins or orbitals brings, so the crystal may be unstable against one.", "The hull is built from a list of measured and predicted phases of these elements, in the same method. Most of those were relaxed by a learned potential and then loosely by DFT, which in a few left the potential's cell as it was.", "In our tests the cohesive energies of 22 transition metals missed by 0.4 eV per atom on average, and a compound carries its elements' errors in proportion.", "The states at the Fermi level are averaged over about 0.1 eV.", "A label such as Ti1 counts that element's sites, in the structure's order.", "The formation energy is relative to ω-Ti (lower in r²SCAN than its usual form), hcp Ru and fcc Al."], "values": {"formation_energy_eV_per_atom": -0.849, "energy_above_hull_meV_per_atom": 15, "cohesive_energy_eV_per_atom": 6.2, "band_gap_eV": 0.0, "states_at_fermi_level_per_eV_per_atom": 0.29, "unenhanced_sommerfeld_coefficient_mJ_per_K2_per_mol_of_atoms": 0.69, "density_g_per_cm3": 8.45, "volume_Å3_per_atom": 14.12, "magnetic_order": "none", "dimensions_of_bonding": 3, "is_polar": false, "nearest_neighbours_Å": {"Ti–Ru": 2.59, "Ru–Al": 2.63}, "neighbours": {"Ti1": "8 Ru at 2.63 Å and 6 Ti (2 at 3.06 and 4 at 3.08 Å)", "Ti2": "8 Ru (2 at 2.59, 4 at 2.64 and 2 at 2.69 Å), 2 Al at 3.00 Å and 4 Ti (2 at 3.06 and 2 at 3.08 Å)", "Ru1": "8 Ti (4 at 2.63 and 4 at 2.69 Å) and 6 Ru (4 at 3.03 and 2 at 3.06 Å)", "Ru2": "4 Ti at 2.59 Å, 4 Al at 2.63 Å and 6 Ru (4 at 3.05 and 2 at 3.06 Å)", "Ru3": "6 Ti (2 at 2.63 and 4 at 2.64 Å), 2 Al at 2.65 Å and 6 Ru (2 at 3.03, 2 at 3.05 and 2 at 3.06 Å)", "Al": "8 Ru (4 at 2.63 and 4 at 2.65 Å), 4 Ti at 3.00 Å and 2 Al at 3.06 Å"}, "lowest_mixture_of_other_formulas": [{"formula": "Ti5Ru6Al", "space_group": "Immm", "share_of_atoms": 0.75, "formation_energy_eV_per_atom": -0.86, "structure_is_from": "Alexandria"}, {"formula": "Ru2TiAl", "space_group": "Fm-3m", "share_of_atoms": 0.25, "formation_energy_eV_per_atom": -0.829, "structure_is_from": "the Materials Project"}], "energy_above_that_mixture_meV_per_atom": 3}, "structure": {"cell": {"a": 3.055, "b": 4.293, "c": 8.61}, "sites": [["Ti", "1a", 0, 0, 0], ["Ti", "2r", 0, 0.5, 0.2573], ["Ru", "1f", 0.5, 0.5, 0], ["Ru", "1h", 0.5, 0.5, 0.5], ["Ru", "2s", 0.5, 0, 0.2488], ["Al", "1c", 0, 0, 0.5]], "relaxed_in": "r²SCAN", "before_relaxation": {"source": "a calculated one from the Alexandria database", "space_group": "Pmmm", "cell": {"a": 3.073, "b": 4.317, "c": 8.651}, "sites": [["Ti", "1a", 0, 0, 0], ["Ti", "2r", 0, 0.5, 0.257], ["Ru", "1f", 0.5, 0.5, 0], ["Ru", "1h", 0.5, 0.5, 0.5], ["Ru", "2s", 0.5, 0, 0.2488], ["Al", "1c", 0, 0, 0.5]]}}, "notes_on_the_results": {"notes": ["The crystal lies 15 meV per atom above another structure of this formula, one built by analogy with a form of Ru₄AlSi₃, in space group I4/mmm. That structure has a formation energy of −0.865 eV per atom and 14.1 Å³ per atom, and is listed with 8 atoms in its primitive cell. On its own mesh of k-points, that structure's gap is zero in r²SCAN.", "The relaxed crystal is itself among the listed phases, one from Alexandria.", "No lower state came from starting with parallel spins."]}, "run_times": {"relaxation_and_ground_state": ["The learned potential PET-MAD, first guess at the structure, which DFT may not use (8 atoms): 11 s on 4 vCPUs (Intel Xeon).", "r²SCAN single point, 5 runs (8 atoms): from 5 s (80 k-points, spin-polarised) to 26 s (288 k-points, spin-polarised, light settings) on 4 vCPUs, summing to 56 s.", "r²SCAN relaxation, 2 runs (8 atoms): 18 s (324 k-points, 8 steps) and 23 s (704 k-points, 5 steps) on 4 vCPUs (Intel Xeon 6975P-C).", "r²SCAN single point with band energies (8 atoms, 420 k-points, bands at 345 k-points): 15 s on 4 vCPUs (Intel Xeon 6975P-C).", "Together these used 8.2 vCPU-minutes."]}}